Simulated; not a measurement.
{"material": "amorphous Si₅₀H₂₇N₁₃B₁₀ at 1.971 g/cm³", "nominal_atomic_percent": {"B": 10.0, "H": 27.0, "N": 13.0, "Si": 50.0}, "how_its_cells_were_made": "Learned potentials (NEPs) cooled 6 melts of about 123 atoms (starting temperature 2700 to 3400 K) at 6.3 to 25 K/ps, at the stated density. Of several coolings of each, the amorphous one of lowest energy was annealed by the learned potential PET-MAD. The amorphous ones were 6 from NEP89. VASP, in r²SCAN+rVV10 without spin, then relaxed each glass's atoms at 0 K. Springs hindered gas molecules from forming while it was hot. The density is an input. So fast a quench leaves far more dangling bonds than a real film has, and the composition may really crystallise or unmix.", "cells": 6, "density": {"method": "It's an input.", "g_per_cm3": 1.97}, "pressure": {"method": "The static pressure at that density, in r²SCAN+rVV10 by our DFT code.", "known_error": "It was within 1.5 GPa of VASP's in 19 films. It depends on the quench, and isn't a prediction of a deposited film's stress.", "gpa": -0.7}, "thermal_conductivity": {"method": "Calculated by the harmonic theory of Allen and Feldman, in r²SCAN+rVV10 without spin, by our plane-wave PAW DFT code. That relaxed each cell's atoms again at its volume, to 0.003 eV/Å, and found its force constants by perturbation theory, at 500 eV and the k-point (¼, ¼, ¼). They were interpolated to 4×4×4 wavevectors, with the long-ranged forces of the Born charges. Those forces are left out in cells 1, 2, 3 and 5, and the levels there are smeared by 0.05 eV. A mode's diffusivity sums its couplings to the others by the heat flux, and we gave that sum's delta function a Gaussian's standard deviation of 1.2 to 1.3 meV, which is four spacings of the lower half of the modes. The modes have Bose–Einstein statistics, and the structure is frozen at every temperature. Anharmonicity, the long free paths of sound waves, any electrons' heat and a film's interfaces are left out.", "known_error": "It failed its check, and can read far too low. For 17 films of silicon nitride, silicon and carbon at room temperature, it gave a median 0.7 of the measured value, and 0.4 to 1.0 for eight in ten. It told them apart no better than one constant does. Hydrogenated silicon came out at a third of the measured value, and a bulk diamond-like carbon at under a tenth. Three carbon films read 0.8 to 1.5 at room temperature, and 0.4 to 0.9 at 100 K.", "numerical_tests": "In tests on ten networks' cells, more k-points moved the value at 300 K by 1% or less, and the Born charges' forces by up to 3%. Twice the atoms raised silicon's by 11%. VASP's force constants, with our own sum, agreed within about 1% in one cell.", "cautions": ["Some of these results are doubtful; see the notes after them."], "at_300_k_w_per_m_k": 0.552, "its_standard_error_over_the_cells": 0.009, "by_cell_at_300_k_w_per_m_k": {"1": 0.534, "2": 0.564, "3": 0.551, "4": 0.582, "5": 0.522, "6": 0.56}, "thermal_diffusivity_at_300_k_mm2_per_s": 0.323, "by_temperature_w_per_m_k": {"100 K": 0.322, "150 K": 0.425, "200 K": 0.488, "250 K": 0.527, "300 K": 0.552, "400 K": 0.582, "500 K": 0.598, "600 K": 0.607}, "notes_on_the_results": {"cautions": ["In cells 4 and 6, halving or doubling the Gaussian changes the value at 100 K by 11 to 12%.", "Cell 5: Its response to a field was very uneven, or off by over 10% by the program's estimate, so it was run again without the field."]}}, "minimum_thermal_conductivity": {"method": "Cahill and Pohl's formula, for comparison, with the speeds of sound from Voigt's averages of VASP's r²SCAN+rVV10 elastic constants. For those a learned potential proposed how the ions follow a strain.", "known_error": "For 17 films, the value at 300 K was a median 0.75 of the measured one, and 0.55 to 1.5 for eight in ten. It told them apart no better than one constant does.", "longitudinal_and_transverse_speeds_km_per_s": [6.77, 3.98], "at_300_k_w_per_m_k": 1.1, "at_high_temperature_w_per_m_k": 1.4}, "thermodynamics": {"method": "Our harmonic sums over the same r²SCAN+rVV10 modes of our DFT code, at constant volume.", "known_error": "They weren't checked against measurements. They leave out anharmonicity, expansion, the glass transition and the configurational entropy.", "heat_capacity_j_per_g_k": {"100 K": 0.308, "150 K": 0.491, "200 K": 0.644, "250 K": 0.768, "300 K": 0.866, "400 K": 1.01, "500 K": 1.1, "600 K": 1.17}, "vibrational_entropy_at_300_k_j_per_k_and_mole_of_atoms": 14.0, "zero_point_energy_mev_per_atom": 121.0}, "vibrations": {"method": "Our sums over the same harmonic r²SCAN+rVV10 modes and Allen–Feldman diffusivities of our DFT code, with the cells pooled. A participation ratio is 1 where all atoms share a mode's energy equally.", "known_error": "They weren't checked against measurements. In four cells of various glasses, VASP's wavenumbers agreed within about 5 cm⁻¹ (root mean square). So small a cell describes the lowest band poorly, and overstates a localised mode's participation ratio.", "columns": ["per cent of the modes", "their mean diffusivity in mm²/s", "per cent of the conductivity at 300 K", "their mean participation ratio at Γ", "per cent of the infrared intensity at Γ, by the Born charges of cells 4 and 6"], "by_wavenumber_per_cm": {"0 to 200": [18.9, 0.611, 58.1, 0.34, 1.0], "200 to 400": [23.0, 0.317, 32.1, 0.34, 3.6], "400 to 600": [20.7, 0.114, 8.3, 0.2, 9.4], "600 to 800": [13.3, 0.04, 1.2, 0.08, 19.4], "800 to 1000": [9.0, 0.03, 0.4, 0.07, 27.1], "1000 to 1200": [4.0, 0.007, 0.0, 0.03, 6.3], "1200 to 1400": [1.8, 0.007, 0.0, 0.03, 13.8], "1400 to 1600": [0.3, 0.0, 0.0, 0.02, 0.7], "1600 to 1800": [0.2, 0.012, 0.0, 0.01, 5.7], "1800 to 2000": [0.1, 0.0, 0.0, 0.01, 0.0], "2000 to 2200": [3.5, 0.002, 0.0, 0.01, 6.3], "2200 to 2400": [1.8, 0.002, 0.0, 0.01, 1.9], "2400 to 2600": [2.3, 0.001, 0.0, 0.01, 3.1], "2600 to 2800": [0.6, 0.0, 0.0, 0.02, 1.0], "3200 to 3400": [0.1, 0.0, 0.0, 0.01, 0.6], "3400 to 3600": [0.3, 0.0, 0.0, 0.01, 0.0], "3600 to 3800": [0.1, 0.0, 0.0, 0.02, 0.0]}}, "run_times": ["r²SCAN+rVV10 relaxation, perturbation theory and Allen–Feldman sums in our DFT code, 4 runs (124 atoms): 1,582 to 1,869 s each on 16 vCPUs (AMD EPYC).", "r²SCAN+rVV10 relaxation, perturbation theory with a field and Allen–Feldman sums in our DFT code, 3 runs (120 to 124 atoms): 1,456 to 2,724 s each on 16 vCPUs (AMD EPYC)."]}